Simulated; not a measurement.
{"formula": "VAsTe", "space_group": "Immm", "property": "altermagnetism and spin splitting", "method": {"name": "r²SCAN", "program": "dft", "known_error": "Its classing of a given order agreed with a second analysis for all 137 antiferromagnets in our tests, so it is as sure as the calculated order and structure."}, "notes": ["The values leave out spin–orbit coupling.", "The remaining notes are on the crystal's structure and ground state.", "r²SCAN can give a metal moments that are too large, or that the real one lacks, and can choose the wrong order."], "caution": "The crystal's structure or ground state is in some doubt; see the notes after the results.", "values": {"is_altermagnet": false, "largest_spin_moment_within_a_sphere_μB": 1.3}, "structure": {"cell": {"a": 3.514, "b": 5.503, "c": 12.402}, "sites": [["V", "4i", 0, 0, 0.3758], ["As", "4g", 0, 0.2752, 0], ["Te", "4j", 0.5, 0, 0.2046]], "relaxed_in": "r²SCAN", "starting_structure": "a calculated one from the Alexandria database"}, "ground_state": {"method": "r²SCAN", "program": "dft", "energy_above_hull_meV_per_atom": 144, "magnetic_order": "antiferromagnetic"}, "notes_on_the_results": {"notes": ["In the calculated order, spins are parallel out to 3.51 Å, and opposed in half of the V–V pairs at 4.52 Å and in none at 4.67 Å. The real crystal's pattern can be another.", "It isn't an altermagnet, since a translation takes one spin's atoms to the other's, which makes the two spins' bands the same at every k-point. None of the orders that were searched is one.", "The remaining notes are on the crystal's structure and ground state.", "In its magnetic order, a distortion strains the crystal by up to 0.4% and shifts atoms by up to 0.04 Å, which is averaged out in the structure that is given."]}}